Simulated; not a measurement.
{"formula": "CaAlTaO5", "space_group": "C2/c", "property": "point defect", "of": {"defect": "Li on Ca's site"}, "method": {"name": "DD-RSH-CAM supercell at one k-point, with the atoms held where r²SCAN left them after a search in PBEsol, and corrected for its size", "program": "VASP 6.6.1, with our DFT code for the band gap and the permittivities, and pydefect 0.10.1 for the correction", "known_error": "Four deep acceptors' levels were 0.4 to 1.2 eV deeper than measured."}, "notes": ["Charges from +3 to −1 were calculated, in a supercell of 80 atoms whose images lie 10.3 Å apart. There, at one mean-value k-point, away from Γ, VASP relaxed 17 defect structures with PBEsol, and then, with r²SCAN, the best at each charge that the defect held. A relaxation stops, often at its first step in the second functional, once it is predicted to gain under 4 meV more in the first or 8 meV in the second, and that gain is counted. One that runs out of steps may have up to 50 meV left. The size correction (after Kumagai and Oba) uses a static permittivity of 12 to 55 by axis.", "This Li has no valence electron left to give once the defect's charge is −1, so at +1 the further holes are on the host's atoms. Only the nearest neighbours are listed, so longer bonds may be left out.", "The remaining notes are on the crystal's structure and ground state.", "In a wide-gap oxide of Ti, V, Nb, Ta, Mo or W, the gap in r²SCAN is typically 0 to 15% below the measured edge of absorption, by our tests."], "caution": "Some of these results are doubtful; see the notes after them.", "structure": {"cell": {"a": 6.719, "b": 8.939, "c": 7.368, "beta": 114.4}, "sites": [["Ca", "4e", 0, 0.3325, 0.25], ["Al", "4e", 0, 0.6835, 0.25], ["Ta", "4a", 0, 0, 0], ["O", "4e", 0, 0.0744, 0.25], ["O", "8f", 0.1037, 0.2038, 0.6128], ["O", "8f", 0.1913, 0.4419, 0.9127]], "relaxed_in": "r²SCAN", "starting_structure": "a calculated one from the Materials Project"}, "values": {"host_band_gap_eV": 7.27, "stable_charges": null, "transition_levels": [{"charges": "+2/+1", "above_valence_band_eV": null, "below_conduction_band_eV": null}, {"charges": "+1/0", "above_valence_band_eV": null, "below_conduction_band_eV": null}, {"charges": "0/-1", "above_valence_band_eV": 2.15, "below_conduction_band_eV": 5.12}]}, "ground_state": {"method": "r²SCAN", "program": "our DFT code", "energy_above_hull_meV_per_atom": 7, "magnetic_order": "none"}, "notes_on_the_results": {"notes": ["VASP then ran DD-RSH-CAM on four of the defect's structures and on the perfect cell, with the atoms held. Those are the states that were stable in r²SCAN or might become so, and the hybrid hasn't tested any other charge. The valence-band top is the perfect cell's highest level, moved by r²SCAN's step from its k-point to the true top, and the gap of 7.3 eV is DD-RSH-CAM's by our DFT code. These values leave out spin–orbit coupling, which narrows the ground state's gap by 0.05 eV. DD-RSH-CAM's share of exact exchange falls from 100% at short range to 27% at long range, which is the inverse of the crystal's electronic permittivity, and is half way between at 0.3 Å. Where a band edge is made of d levels whose shell isn't full, DD-RSH-CAM's gap can be far too wide: by 1 to 3 eV in the monoxides from MnO to NiO (Liu et al., 2020, J. Phys.: Condens. Matter 32, 015502). In our tests it is 0.7 eV too wide in TiO₂, whose shell is empty, and in LiCoO₂, whose cobalt has no moment, it is 6.5 eV where HSE06 gives 4.2.", "The study in r²SCAN has these doubts. The closed shell at a charge of +1 came out unstable beside a stable open one, from whose structure it wasn't started. So a lower form or spin of it may have been missed, and its energy and levels aren't settled. By this method a hole also traps itself in the perfect crystal, by 1.01 eV, so no more than the rest of its depth binds it to the defect. The hybrid ran only on its structures, so a level beside a charge of +1 isn't settled here either.", "As the Fermi level rises through the gap, the defect's charge seems to go from +2 to +1, then 0, then −1. (+2/+1) isn't settled, and came out 1.54 eV above the valence-band top and 5.73 eV below the conduction-band bottom. (+1/0) isn't settled, and came out 1.89 eV above the valence-band top and 5.38 eV below the conduction-band bottom. (0/−1) lies 2.15 eV above the valence-band top and 5.12 eV below the conduction-band bottom.", "Counting from the valence-band top, the study from r²SCAN's energies, in HSE06's gap of 5.5 eV, has (+2/0) unsettled at 0.55 eV; (0/−1) at 1.27 eV. That puts (0/−1) 4.28 eV below HSE06's conduction-band bottom. That study's energy at a charge of 0 isn't plain r²SCAN's, whose self-interaction tends to spread a carrier. The trapped hole's energy is taken from its orbital, as calculated in the same structure without that carrier. Not all of that study's levels are settled.", "At a charge of −1, it has 4 O at 1.97 to 2.24 Å, where Ca had 7 O at 2.31 to 2.72 Å (of which 3 O are now 3.24 to 3.50 Å away), and lies 0.9 Å off the site. At a charge of 0, with one unpaired electron and 80% of the atoms' spin on one O, it has 4 O at 1.98 to 2.16 Å, where Ca had 7 O at 2.31 to 2.72 Å (of which 3 O are now 3.22 to 3.51 Å away), and lies 0.9 Å off the site. At a charge of +1, it has 4 O at 1.99 to 2.56 Å, where Ca had 7 O at 2.31 to 2.72 Å (of which 3 O are now 3.00 to 3.31 Å away), and lies 0.8 Å off the site, and one O atom has moved 1.6 Å off its site, and two O have formed a bond of 1.50 Å. At a charge of +2, with one unpaired electron and 68% of the atoms' spin on one O, it has 5 O at 2.02 to 2.48 Å, where Ca had 7 O at 2.31 to 2.72 Å (of which 3 O are now 2.94 to 3.46 Å away), and lies 1.0 Å off the site, and one O atom has moved 1.7 Å off its site, and two O have formed a bond of 1.42 Å.", "At a charge of +2, DD-RSH-CAM leaves a force of 2.8 eV/Å, net of any in the perfect cell, on an atom, so that state might gain up to some tenths of an eV by relaxing. With self-interaction taken out, the study in r²SCAN traps a hole 1.27 eV from the valence-band top, at a charge of 0. Methods can differ by half an eV or more on such a carrier, even on one structure."]}, "run_times": {"this_property": ["Our DFT code, r²SCAN DFPT permittivity and Born charges with their ground state (16 atoms, 48 k-points, further k-points of its own for the field's response): 12 s on 16 vCPUs (AMD EPYC).", "Our DFT code, RPA@r²SCAN dielectric matrix at one q-point with its ground state (16 atoms, 3 k-points, 841 empty bands, 150 eV screening cutoff): 13 s on 16 vCPUs (AMD EPYC).", "Our DFT code, DD-RSH-CAM single point (16 atoms, 30 k-points): 47 s on 16 vCPUs (AMD EPYC).", "Our DFT code, DD-RSH-CAM's screened stand-in single point with band energies (16 atoms, 30 k-points, bands at 2 k-points): 59 s on 16 vCPUs (AMD EPYC).", "Our DFT code, r²SCAN single point (16 atoms, 48 k-points): 11 s on 4 vCPUs (Intel Xeon Platinum 8488C).", "Our DFT code, HSE06 single point with band energies (16 atoms, 30 k-points, bands at 2 k-points): 37 s on 16 vCPUs (AMD EPYC).", "Our DFT code, r²SCAN single point with band energies (16 atoms, 96 k-points, bands at 4 k-points): 16 s on 4 vCPUs (AMD EPYC).", "Our DFT code, r²SCAN DFPT Γ-point phonons, permittivity and Born charges with their ground state (16 atoms, 48 k-points, further k-points of its own for the field's response): 32 s on 16 vCPUs (AMD EPYC).", "pydefect, finite-size charge corrections, 37 runs: 2 to 4 s each on 4 vCPUs (AMD EPYC), summing to 1.8 min.", "Its runs, timed or not, include those on the perfect crystal, and the semilocal search for the defect's structures."]}}